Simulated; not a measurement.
{"formula": "MgMn3TiO8", "space_group": "C2/m", "property": "magnetocrystalline anisotropy and orbital moments", "method": {"name": "r²SCAN with spin–orbit coupling, in the projected form, by second variation, without the spins' canting", "program": "dft", "known_error": "On insulators with first-row d³ or high-spin d⁵ ions in our tests, it missed the measured anisotropy by up to 0.35 meV per magnetic atom. On eight of those in the DFT code, second variation missed by up to 0.13 meV, which was half of that crystal's measured value, and gave the wrong sign for one with a tiny anisotropy. r²SCAN has no unique form for spins that can tilt. On 60 random magnets with small cells, in the DFT code but with older PAW data and coarser k-meshes, the spin–orbit part in its multicollinear form, which we trust less, differed from the projected form's by a median of 21%, and had the other sign for 6."}, "notes": ["The anisotropy is for 0 K, and includes the dipolar energy. We haven't tested the orbital moments against measurements.", "The remaining notes are on the crystal's structure and ground state.", "In our tests on oxides of divalent Mn or Ni, the gap in r²SCAN with a U was mostly too narrow, by up to 1.8 eV.", "r²SCAN+U can choose the wrong magnetic order, or give one to a crystal that really has none."], "caution": "Some of these results are doubtful; see the notes after them.", "structure": {"cell": {"a": 10.163, "b": 5.827, "c": 6.212, "beta": 124.22}, "sites": [["Mg", "2a", 0, 0, 0], ["Mn", "2d", 0, 0.5, 0.5], ["Mn", "4e", 0.25, 0.25, 0], ["Ti", "2b", 0, 0.5, 0], ["O", "4i", 0.2457, 0, 0.1953], ["O", "4i", 0.2637, 0, 0.8089], ["O", "8j", 0.0238, 0.2635, 0.8022]], "relaxed_in": "r²SCAN+U (U = 1.7 eV on Mn and 1.4 eV on Ti)", "starting_structure": "a calculated one from the Materials Project"}, "values": {"anisotropy_constant_MJ_per_m3": 0.15, "anisotropy_energy_meV_per_magnetic_atom": 0.049, "easy_axis": "[0.07 0 1]", "hard_axis": "b", "direction_is_clear_of_the_known_error": false, "orbital_moments_μB": {"spins along [0.07 0 1]": {"Mn2": -0.013, "O2": 0.002}, "spins along [1 0 0.78]": {"Mn2": -0.013, "O2": 0.003}}}, "ground_state": {"method": "r²SCAN+U", "program": "dft", "energy_above_hull_meV_per_atom": 102, "magnetic_order": "antiferromagnetic"}, "notes_on_the_results": {"notes": ["In the calculated order, spins are parallel out to 2.91 Å, and opposed in all of the Mn1–Mn2 pairs at 3.06 Å. An element's sites are numbered as they come in the structure. The real crystal's pattern can be another.", "Spin–orbit coupling is added to the collinear state by second variation. In r²SCAN the spin moments within atomic spheres are Mn1 ±4.21, Mn2 ±2.52 μB. This calculation leaves out the U, so its moments and gap differ from the ground state's. Without spin–orbit coupling, and on a rough k-mesh, the gap is about 1.0 eV.", "The easiest direction comes out as [0.07 0 1]. Spins along [1 0 0.78] cost 0.049 meV per magnetic atom more, and along b, the hardest, 0.077. The barrier between the first two is K = 0.154 MJ/m³. K is less than semilocal functionals usually miss by in an insulator, so which direction is easier isn't settled.", "In meV per magnetic atom, the energy along [1 0 0.78] less that along [0.07 0 1] is made of +0.041 from spin–orbit coupling in second variation and +0.008 from the dipolar fields between the atoms (without a sample's shape). Half the change in each element's spin–orbit energy is Mg +0.000, Mn +0.040, Ti +0.002, O −0.001. That splits what two elements cause together equally between them, and would add up to the first part if second order were exact.", "Orbital moments are means over a site's atoms, projected on orthogonalised (Löwdin) atomic orbitals, in second variation, and positive where parallel to the atom's spin.", "The dipolar part is summed over the spin density of the run without spin–orbit coupling. It leaves out each atom's field on itself, taking an atom to be all the points that lie nearest to it. With touching spheres as the atoms, it would be +0.010 meV per magnetic atom, in place of +0.008.", "In its projected form, r²SCAN sees the spin density only along the direction that is being tested, so a tilt of the spins away from that direction has no exchange field. Symmetry lets the spins cant when they lie along some of these directions. The projected form leaves out the energy of that canting, which can exceed the whole anisotropy, and reverse its sign. Second variation in the multicollinear form, which includes canting but can also give an ion a false anisotropy, above all one of spin ½, would make the whole energy along [1 0 0.78] less that along [0.07 0 1] +0.048 meV per magnetic atom, in place of +0.049.", "The finest k-mesh has 512 points, with a smearing of 0.05 eV. The directions are compared by their free energies at that smearing. The PAW data and the cutoff, of 594 eV, are the defaults of the DFT code.", "The remaining notes are on the crystal's structure and ground state.", "Another structure of this formula, one from the Materials Project in space group Cm, lies 10 meV per atom below the crystal.", "In rougher runs, whose k-points may differ, another magnetic order lies only 1.3 meV per Mn above the one that is given, and has a gap in r²SCAN+U that is about 0.3 eV narrower."]}, "run_times": {"this_property": ["r²SCAN single point, 2 runs (26 atoms, spin-polarised): 38 s (32 k-points) and 63 s (64 k-points) on 4 vCPUs (Intel Xeon).", "NumPy and SciPy, dipolar sum over the spin density: 31 s on 4 vCPUs (Intel Xeon).", "r²SCAN single point with force-theorem magnetic anisotropy, continued from the converged state, 3 runs (26 atoms, 64 k-points, spin-polarised): from 2.6 min to 11 min (512-point k-mesh for the non-self-consistent bands) on 4 vCPUs (Intel Xeon), summing to 24 min.", "Together these used 1.7 vCPU-hours."]}}